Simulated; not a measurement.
{"series": "dissociative adsorption, as the site changes (reaction: CH₃Cl(g) → CH₃* + Cl*; crystal: 4H-SiC; face: (0001) with bilayer steps; cover of the other sites: H)", "what_changes": "the site", "about": "These values are gathered from the members' own records, and the series may have further members that aren't given here. A pair of members is compared in the methods that have both. The methods disagree on it if two put it in opposite orders, each by more than any stated margin, and it's otherwise too close to tell if one is within that margin. Signs are counted likewise. A percentage is null where the mean size is within the margin. Agreement between methods doesn't show that they're right.", "quantities": [{"quantity": "the adsorption energy, in eV", "methods_and_checks": [{"for": ["at an atom of a step's edge and a top atom bonded to it (bare C and bare Si)"], "about": "Plane-wave PAW DFT on slabs in the DFT code, with no zero-point terms. A learned potential proposed the structures, r²SCAN+rVV10 converged them, and any other method is a single point on those. This sort of step missed our check against measurements. Against 3 measured activation energies of hydrides' and HCl's sticking on Si(001) and Ge(001), with zero-point terms added and the lowest of our mechanisms for each, r²SCAN+rVV10 was off by 0.33 eV on average (98% of their mean size), and too low in each. On the same structures the error was 0.26 eV (77%) in HSE06-D3(BJ), 0.21 eV (62%) in rev-vdW-DF2, 0.19 eV (57%) in RPBE. An apparent activation energy of sticking is only a rough measure of the saddle's energy from the gas. RPBE has no dispersion term, so can put a state that dispersion binds, as it does a large adsorbed molecule, far too high. The methods' agreement is therefore also counted without it. A value “on a cluster” is a hybrid's on the slab, corrected to the named method on a cluster that is cut from it, and so isn't independent of that hybrid's."}, {"for": ["at an atom of a step's edge and the lower terrace's nearest (bare C and bare Si)", "at two neighbouring atoms of a step's edge (bare C and bare C)"], "about": "Plane-wave PAW DFT on slabs in the DFT code, with no zero-point terms. A learned potential proposed the structures, r²SCAN+rVV10 converged them, and any other method is a single point on those. This sort of step missed our check against measurements. Against 3 measured activation energies of hydrides' and HCl's sticking on Si(001) and Ge(001), with zero-point terms added and the lowest of our mechanisms for each, r²SCAN+rVV10 was off by 0.33 eV on average (98% of their mean size), and too low in each. On the same structures the error was 0.26 eV (77%) in HSE06-D3(BJ), 0.21 eV (62%) in rev-vdW-DF2, 0.19 eV (57%) in RPBE. An apparent activation energy of sticking is only a rough measure of the saddle's energy from the gas. RPBE has no dispersion term, so can put a state that dispersion binds, as it does a large adsorbed molecule, far too high. The methods' agreement is therefore also counted without it."}], "members": [{"member": "at an atom of a step's edge and a top atom bonded to it (bare C and bare Si)", "r²SCAN+rVV10": -0.84, "HSE06-D3(BJ)": -0.89, "rev-vdW-DF2": -0.74, "RPBE": -0.17, "ωB97M-V on a cluster": -0.87}, {"member": "at an atom of a step's edge and the lower terrace's nearest (bare C and bare Si)", "note": "Its own record lists a doubt. Its reaction energy is for the product in which CH₃ goes to the C atom and Cl to the Si atom, and its other values are for a path on which CH₃ goes to the Si atom and Cl to the C atom.", "r²SCAN+rVV10": -0.82, "HSE06-D3(BJ)": -1.08, "rev-vdW-DF2": -0.89, "RPBE": -0.04}, {"member": "at two neighbouring atoms of a step's edge (bare C and bare C)", "note": "Its own record lists a doubt. The program warned of one of its states in RPBE.", "r²SCAN+rVV10": -0.26, "HSE06-D3(BJ)": -0.32, "rev-vdW-DF2": -0.27, "RPBE": 0.14}], "agreement": {"margin": 0.03, "all methods but RPBE and ωB97M-V on a cluster": {"on_each_member's_sign": {"agree": 3, "disagree": 0}, "on_each_pair's_order": {"agree": 2, "disagree": 0, "too_close_to_tell": 1}}, "all methods": {"on_each_member's_sign": {"agree": 2, "disagree": 1}, "on_each_pair's_order": {"agree": 2, "disagree": 1}}, "HSE06-D3(BJ) against r²SCAN+rVV10": {"on_each_member's_sign": {"agree": 3, "disagree": 0}, "on_each_pair's_order": {"agree": 2, "disagree": 0, "too_close_to_tell": 1}, "mean_difference": -0.123, "mean_absolute_difference_as_percent_of_the_mean_size": 19.3, "mean_absolute_difference_in_changes_between_members_as_percent_of_their_mean_size": 36.2}, "rev-vdW-DF2 against r²SCAN+rVV10": {"on_each_member's_sign": {"agree": 3, "disagree": 0}, "on_each_pair's_order": {"agree": 2, "disagree": 0, "too_close_to_tell": 1}, "mean_difference": 0.00667, "mean_absolute_difference_as_percent_of_the_mean_size": 9.4, "mean_absolute_difference_in_changes_between_members_as_percent_of_their_mean_size": 29.3}, "RPBE against r²SCAN+rVV10": {"on_each_member's_sign": {"agree": 2, "disagree": 1}, "on_each_pair's_order": {"agree": 2, "disagree": 0, "too_close_to_tell": 1}, "mean_difference": 0.617, "mean_absolute_difference_as_percent_of_the_mean_size": 96.4, "mean_absolute_difference_in_changes_between_members_as_percent_of_their_mean_size": 65.5}}}, {"quantity": "the reaction energy, in eV", "methods_and_checks": [{"for": ["at an atom of a step's edge and a top atom bonded to it (bare C and bare Si)"], "about": "Plane-wave PAW DFT on slabs in the DFT code, with no zero-point terms. A learned potential proposed the structures, r²SCAN+rVV10 converged them, and any other method is a single point on those. This sort of step missed our check against measurements. Against 3 measured activation energies of hydrides' and HCl's sticking on Si(001) and Ge(001), with zero-point terms added and the lowest of our mechanisms for each, r²SCAN+rVV10 was off by 0.33 eV on average (98% of their mean size), and too low in each. On the same structures the error was 0.26 eV (77%) in HSE06-D3(BJ), 0.21 eV (62%) in rev-vdW-DF2, 0.19 eV (57%) in RPBE. An apparent activation energy of sticking is only a rough measure of the saddle's energy from the gas. RPBE has no dispersion term, so can put a state that dispersion binds, as it does a large adsorbed molecule, far too high. The methods' agreement is therefore also counted without it. A value “on a cluster” is a hybrid's on the slab, corrected to the named method on a cluster that is cut from it, and so isn't independent of that hybrid's."}, {"for": ["at an atom of a step's edge and the lower terrace's nearest (bare C and bare Si)", "at two neighbouring atoms of a step's edge (bare C and bare C)"], "about": "Plane-wave PAW DFT on slabs in the DFT code, with no zero-point terms. A learned potential proposed the structures, r²SCAN+rVV10 converged them, and any other method is a single point on those. This sort of step missed our check against measurements. Against 3 measured activation energies of hydrides' and HCl's sticking on Si(001) and Ge(001), with zero-point terms added and the lowest of our mechanisms for each, r²SCAN+rVV10 was off by 0.33 eV on average (98% of their mean size), and too low in each. On the same structures the error was 0.26 eV (77%) in HSE06-D3(BJ), 0.21 eV (62%) in rev-vdW-DF2, 0.19 eV (57%) in RPBE. An apparent activation energy of sticking is only a rough measure of the saddle's energy from the gas. RPBE has no dispersion term, so can put a state that dispersion binds, as it does a large adsorbed molecule, far too high. The methods' agreement is therefore also counted without it."}], "members": [{"member": "at an atom of a step's edge and a top atom bonded to it (bare C and bare Si)", "r²SCAN+rVV10": -3.74, "HSE06-D3(BJ)": -3.87, "rev-vdW-DF2": -3.53, "RPBE": -2.68, "ωB97M-V on a cluster": -3.89}, {"member": "at an atom of a step's edge and the lower terrace's nearest (bare C and bare Si)", "note": "Its own record lists a doubt. Its reaction energy is for the product in which CH₃ goes to the C atom and Cl to the Si atom, and its other values are for a path on which CH₃ goes to the Si atom and Cl to the C atom.", "r²SCAN+rVV10": -3.86, "HSE06-D3(BJ)": -4.2, "rev-vdW-DF2": -3.79, "RPBE": -2.75}, {"member": "at two neighbouring atoms of a step's edge (bare C and bare C)", "note": "Its own record lists a doubt.", "r²SCAN+rVV10": -2.64, "HSE06-D3(BJ)": -2.99, "rev-vdW-DF2": -2.83, "RPBE": -1.74}], "agreement": {"margin": 0.03, "all methods but RPBE and ωB97M-V on a cluster": {"on_each_member's_sign": {"agree": 3, "disagree": 0}, "on_each_pair's_order": {"agree": 3, "disagree": 0}}, "all methods": {"on_each_member's_sign": {"agree": 3, "disagree": 0}, "on_each_pair's_order": {"agree": 3, "disagree": 0}}, "HSE06-D3(BJ) against r²SCAN+rVV10": {"on_each_member's_sign": {"agree": 3, "disagree": 0}, "on_each_pair's_order": {"agree": 3, "disagree": 0}, "mean_difference": -0.273, "mean_absolute_difference_as_percent_of_the_mean_size": 8.0, "mean_absolute_difference_in_changes_between_members_as_percent_of_their_mean_size": 18.0}, "rev-vdW-DF2 against r²SCAN+rVV10": {"on_each_member's_sign": {"agree": 3, "disagree": 0}, "on_each_pair's_order": {"agree": 3, "disagree": 0}, "mean_difference": 0.03, "mean_absolute_difference_as_percent_of_the_mean_size": 4.6, "mean_absolute_difference_in_changes_between_members_as_percent_of_their_mean_size": 32.8}, "RPBE against r²SCAN+rVV10": {"on_each_member's_sign": {"agree": 3, "disagree": 0}, "on_each_pair's_order": {"agree": 3, "disagree": 0}, "mean_difference": 1.02, "mean_absolute_difference_as_percent_of_the_mean_size": 30.0, "mean_absolute_difference_in_changes_between_members_as_percent_of_their_mean_size": 17.2}}}]}